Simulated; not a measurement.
{"material": "HfO2 with Y on 12.5% of the cation sites, Ti on 6.25% of the cation sites and compensating vacancies on 3.12% of the O sites, stress-free", "wanted": "its permittivity, stiffness and piezoelectric constants", "series": ["Fluorite oxides with 4 Y on cation sites, 2 Ti on cation sites and 2 anion vacancies, in a cell of 32 formula units, stress-free: the host changes", "HfO2 with 4 X on cation sites, 2 Ti on cation sites and 2 anion vacancies, in a cell of 32 formula units, stress-free: the element X changes", "HfO2 with 4 Y on cation sites, 2 X on cation sites and 2 anion vacancies, in a cell of 32 formula units, stress-free: the element X changes", "HfO2 with 2n Y on cation sites, n Ti on cation sites and n anion vacancies, in a cell of 32 formula units, stress-free: the number n changes"], "method": "Plane-wave PAW DFT in our DFT code, at 0 K, in a neutral periodic cell of 32 formula units, Hf26Y4Ti2O62, with a smooth cutoff centred at 570 eV (510 in HSE06). Structures were searched with the learned potential PET-MAD, and relaxed on the forces of r²SCAN+rVV10. The cations are in one fixed quasi-random arrangement. Vacancies and guest anions are on the lowest sites that a search of each stress-free phase found. The search for the tetragonal phase leans against forms in which Hf and Zr lose their eighth bond, so such a form can lie lower. The cell's edges are relaxed and its angles held, but for the monoclinic one. Values in r²SCAN, PBEsol, LDA and HSE06 are each relaxed again in that functional, on its own lattice. Gaps are between the last filled and the first empty level on four k-points that include Γ, after a search for lower electronic states. Optical permittivities and Born charges are by perturbation theory, on k-points that our DFT code refines. The ions' harmonic response, the stiffness and the Berry phases are by finite differences on the k-point (¼, ¼, ¼), and in HSE06 on those four points.", "definitions": "Permittivities are relative and at fixed strain, stiffnesses are at fixed field, and piezoelectric constants are the proper ones. All are those of one domain, with no part from moving walls, hopping defects or a change of phase. Axes 1, 2 and 3 are x, y and z, which lie along or near each cell's a, b and c. In the polar phase a is the long axis, and c points along the polarisation as counted from the fluorite structure. The tetragonal phase has a cell like the fluorite's, and its fourfold axis is that of its largest shift, which is usually a. d33f is along c, with the plane across it clamped. A mean is a third of the trace. The effective polar frequency is that at which one vibration with all the Born charges' strength would give the ions' part of the permittivity. The shifts are means along axis 3, for a field or a strain along it, and linearity is tested only there. Coordinations are Hoppe's effective ones.", "known_errors": ["Mean errors of r²SCAN+rVV10 against measurements at room temperature, with marks that were set beforehand: monoclinic and polar fluorites' static permittivity, 17% on 4 values (mark 25%); bulk yttria-stabilised zirconia's static permittivity, 21% on 4 values (mark 20%) and 44% on 1 change with doping, which misses; doped tetragonal and cubic films' static permittivity, 41% on 6 values (mark 25%), which misses; yttria-stabilised zirconia's optical permittivity, 9% on 1 value (mark 10%).", "For HfO2 and its alloys alone, the sizes were off by these amounts: static permittivity −31 to +145% (8 values).", "For ZrO2 and its alloys alone, the sizes were off by these amounts: static permittivity −11 to +27% (6 values); optical permittivity +9% (1 value).", "Laboratories differ by up to about half on these permittivities. Stiffnesses, piezoelectric constants, strained films and uncompensated vacancies weren't checked against measurements.", "Against denser k-meshes, in one or two doped cells, the semilocal permittivities, stiffnesses and e33 moved by 0.2% at most, and the shears' e by under 2%, but the one k-point splits tetragonal HfO2's two equal principal values by up to 6%.", "In 16 polar cells VASP, along our DFT code's patterns of shifts, differed on average by 2.9% in the ions' part of ε33, 3.7% in e33 and 0.6% in C33.", "In 3 doped hafnias, the standard deviation between two or three quasi-random arrangements was 0 to 2% in the monoclinic phase's mean static permittivity, 1 to 5% in the polar one's, 18 to 39% in the tetragonal one's and 7 to 43% in e33.", "In 5 doped zirconias, the standard deviation between two or three quasi-random arrangements was 0 to 1% in the monoclinic phase's mean static permittivity, 1 to 10% in the polar one's, 2 to 7% in the tetragonal one's and 3 to 32% in e33."], "doubts": ["Some of these results are doubtful; see the notes after them."], "phases": {"polar orthorhombic (Pca2₁)": {"mean_static_permittivity": {"r²SCAN+rVV10": 23.0, "r²SCAN": 23.6, "PBEsol": 24.4, "LDA": 23.3, "HSE06": 22.9}, "static_permittivity_11_22_33": {"r²SCAN+rVV10": [19.8, 23.7, 25.5], "r²SCAN": [20.3, 24.5, 25.9], "PBEsol": [21.0, 25.7, 26.7], "LDA": [20.0, 24.4, 25.7], "HSE06": [19.6, 23.5, 25.4]}, "mean_optical_permittivity": {"r²SCAN+rVV10": 4.7, "r²SCAN": 4.68, "PBEsol": 5.1, "LDA": 5.13, "HSE06": 4.37}, "e33_C_per_m2": {"r²SCAN+rVV10": -0.64, "r²SCAN": -0.57, "PBEsol": -0.6, "LDA": -0.65, "HSE06": -0.58}, "e31_C_per_m2": {"r²SCAN+rVV10": -0.61, "r²SCAN": -0.78, "PBEsol": -0.56, "LDA": -0.31, "HSE06": -0.8}, "e32_C_per_m2": {"r²SCAN+rVV10": -0.61, "r²SCAN": -0.6, "PBEsol": -0.58, "LDA": -0.56, "HSE06": -0.57}, "e15_C_per_m2": {"r²SCAN+rVV10": 0.02, "r²SCAN": -0.01, "PBEsol": 0.03, "LDA": 0.09, "HSE06": -0.01}, "e24_C_per_m2": {"r²SCAN+rVV10": 0.7, "r²SCAN": 0.7, "PBEsol": 0.74, "LDA": 0.79, "HSE06": 0.63}, "d33_pm_per_V": {"r²SCAN+rVV10": -1.0, "r²SCAN": -0.8, "PBEsol": -1.0, "LDA": -1.3, "HSE06": -0.8}, "d31_pm_per_V": {"r²SCAN+rVV10": -1.0, "r²SCAN": -1.7, "PBEsol": -0.9, "LDA": 0.0, "HSE06": -1.8}, "d32_pm_per_V": {"r²SCAN+rVV10": -0.8, "r²SCAN": -0.7, "PBEsol": -0.8, "LDA": -1.0, "HSE06": -0.6}, "d15_pm_per_V": {"r²SCAN+rVV10": 0.2, "r²SCAN": -0.2, "PBEsol": 0.3, "LDA": 1.1, "HSE06": -0.1}, "d24_pm_per_V": {"r²SCAN+rVV10": 9.1, "r²SCAN": 9.1, "PBEsol": 10.2, "LDA": 10.3, "HSE06": 8.1}, "d33f_pm_per_V": {"r²SCAN+rVV10": -1.6, "r²SCAN": -1.44, "PBEsol": -1.58, "LDA": -1.62, "HSE06": -1.44}, "C11_C22_C33_GPa": {"r²SCAN+rVV10": [369, 401, 403], "r²SCAN": [358, 396, 401], "PBEsol": [352, 382, 384], "LDA": [376, 405, 403], "HSE06": [356, 400, 405]}, "C23_C13_C12_GPa": {"r²SCAN+rVV10": [133, 114, 148], "r²SCAN": [130, 108, 141], "PBEsol": [129, 111, 143], "LDA": [141, 123, 158], "HSE06": [129, 105, 137]}, "C44_C55_C66_GPa": {"r²SCAN+rVV10": [78, 71, 93], "r²SCAN": [77, 68, 91], "PBEsol": [73, 66, 89], "LDA": [77, 72, 93], "HSE06": [78, 67, 91]}, "Hill_bulk_and_shear_moduli_GPa": {"r²SCAN+rVV10": [218, 97], "r²SCAN": [212, 95], "PBEsol": [209, 91], "LDA": [225, 96], "HSE06": [211, 96]}, "gap_eV": {"r²SCAN+rVV10": 3.37, "r²SCAN": 3.37, "PBEsol": 3.0, "LDA": 3.01, "HSE06": 4.69}, "lattice_constants_A": {"r²SCAN+rVV10": [5.2, 5.069, 5.08], "r²SCAN": [5.216, 5.081, 5.094], "PBEsol": [5.197, 5.066, 5.077], "LDA": [5.148, 5.026, 5.033], "HSE06": [5.214, 5.081, 5.092]}, "what_explains_them_in_r²SCAN+rVV10": {"volume_per_cation_site_A3": 33.48, "density_g_per_cm3": 9.43, "by_element": {"Y": {"coordination": 6.8, "bond_A": 2.28, "bader_charge_e": 2.25, "mean_born_charge_e": 4.0, "shift_against_O_pm_per_MV_per_cm": 1.04, "shift_against_O_pm_per_percent_of_strain": -1.25}, "Hf": {"coordination": 6.6, "bond_A": 2.128, "bader_charge_e": 2.72, "mean_born_charge_e": 5.17, "shift_against_O_pm_per_MV_per_cm": 0.84, "shift_against_O_pm_per_percent_of_strain": -0.47}, "Ti": {"coordination": 5.4, "bond_A": 1.958, "bader_charge_e": 2.33, "mean_born_charge_e": 4.82, "shift_against_O_pm_per_MV_per_cm": 0.79, "shift_against_O_pm_per_percent_of_strain": -0.69}, "O": {"coordination": 3.3, "bond_A": 2.125, "bader_charge_e": -1.36, "mean_born_charge_e": -2.58}}, "largest_shear_stress_that_the_held_shape_leaves_GPa": 0.4, "anions'_mean_polar_shift_A": 0.213, "vacancies'_and_guest_anions'_sites": [{"what": "anion vacancy", "bonded_sites": ["Hf", "Ti", "Ti"], "nearest_dopant_A": 2.0, "nearest_vacancy_A": 4.7}, {"what": "anion vacancy", "bonded_sites": ["Hf", "Hf", "Hf"], "nearest_dopant_A": 3.6, "nearest_vacancy_A": 4.7}], "effective_polar_frequency_per_cm": 290, "ions'_part_of_the_permittivity_33": {"linear": 20.8, "between fields of ±1 MV/cm": 20.9}, "with_the_ions_clamped": {"e33_C_per_m2": 0.44, "C33_GPa": 449}, "ions'_part_of_e33_C_per_m2": {"linear": -1.09, "between strains of ±0.5%": -1.09}}}, "tetragonal (P4₂/nmc)": {"mean_static_permittivity": {"r²SCAN+rVV10": 28.9, "r²SCAN": 30.0, "PBEsol": 30.3, "LDA": 29.0, "HSE06": 28.7}, "static_permittivity's_principal_values": {"r²SCAN+rVV10": [25.5, 28.2, 33.1], "r²SCAN": [26.5, 28.8, 34.7], "PBEsol": [27.1, 30.9, 33.0], "LDA": [26.1, 30.2, 30.7], "HSE06": [25.2, 28.3, 32.6]}, "mean_optical_permittivity": {"r²SCAN+rVV10": 4.73, "r²SCAN": 4.7, "PBEsol": 5.14, "LDA": 5.16, "HSE06": 4.4}, "Hill_bulk_and_shear_moduli_GPa": {"r²SCAN+rVV10": [216, 64]}, "gap_eV": {"r²SCAN+rVV10": 3.63, "r²SCAN": 3.65, "PBEsol": 3.23, "LDA": 3.2, "HSE06": 5.07}, "lattice_constants_A": {"r²SCAN+rVV10": [5.111, 5.117, 5.073], "r²SCAN": [5.125, 5.132, 5.086], "PBEsol": [5.104, 5.112, 5.07], "LDA": [5.058, 5.064, 5.027], "HSE06": [5.122, 5.13, 5.084]}, "share_of_Hf_and_Zr_with_eight_bonds_of_those_that_vacancies_allow": {"r²SCAN+rVV10": 0.46, "r²SCAN": 0.41, "PBEsol": 0.41, "LDA": 0.46, "HSE06": 0.41}, "what_explains_them_in_r²SCAN+rVV10": {"volume_per_cation_site_A3": 33.17, "density_g_per_cm3": 9.518, "by_element": {"Y": {"coordination": 7.7, "bond_A": 2.315, "bader_charge_e": 2.26, "mean_born_charge_e": 3.98, "shift_against_O_pm_per_MV_per_cm": 1.21}, "Hf": {"coordination": 6.7, "bond_A": 2.135, "bader_charge_e": 2.73, "mean_born_charge_e": 5.21, "shift_against_O_pm_per_MV_per_cm": 1.11}, "Ti": {"coordination": 4.6, "bond_A": 1.91, "bader_charge_e": 2.34, "mean_born_charge_e": 4.99, "shift_against_O_pm_per_MV_per_cm": 1.22}, "O": {"coordination": 3.4, "bond_A": 2.136, "bader_charge_e": -1.37, "mean_born_charge_e": -2.6}}, "largest_shear_stress_that_the_held_shape_leaves_GPa": 1.0, "anions'_mean_tetragonal_shift_along_a_b_c_A": [0.14, 0.15, 0.03], "vacancies'_and_guest_anions'_sites": [{"what": "anion vacancy", "bonded_sites": ["Hf", "Hf", "Hf", "Hf"], "nearest_dopant_A": 4.1, "nearest_vacancy_A": 5.7}, {"what": "anion vacancy", "bonded_sites": ["Hf", "Hf", "Hf", "Hf"], "nearest_dopant_A": 4.0, "nearest_vacancy_A": 5.7}], "effective_polar_frequency_per_cm": 253, "ions'_part_of_the_permittivity_33": {"linear": 27.1, "between fields of ±1 MV/cm": 28.0}}}, "monoclinic (P2₁/c)": {"mean_static_permittivity": {"r²SCAN+rVV10": 18.1, "r²SCAN": 18.8, "PBEsol": 18.9, "LDA": 17.9, "HSE06": 19.1}, "static_permittivity's_principal_values": {"r²SCAN+rVV10": [14.7, 18.7, 20.8], "r²SCAN": [15.1, 19.2, 22.0], "PBEsol": [15.5, 19.6, 21.8], "LDA": [14.7, 18.6, 20.3], "HSE06": [14.8, 18.4, 24.0]}, "mean_optical_permittivity": {"r²SCAN+rVV10": 4.54, "r²SCAN": 4.5, "PBEsol": 4.9, "LDA": 4.94, "HSE06": 4.2}, "Hill_bulk_and_shear_moduli_GPa": {"r²SCAN+rVV10": [165, 90]}, "gap_eV": {"r²SCAN+rVV10": 3.3, "r²SCAN": 3.24, "PBEsol": 2.9, "LDA": 2.92, "HSE06": 4.57}, "lattice_constants_A": {"r²SCAN+rVV10": [5.258, 5.136, 5.204], "r²SCAN": [5.297, 5.161, 5.205], "PBEsol": [5.272, 5.144, 5.197], "LDA": [5.212, 5.094, 5.159], "HSE06": [5.31, 5.174, 5.195]}, "what_explains_them_in_r²SCAN+rVV10": {"angles_deg": [90.0, 90.0, 99.3], "volume_per_cation_site_A3": 34.67, "density_g_per_cm3": 9.106, "by_element": {"Y": {"coordination": 6.4, "bond_A": 2.247, "bader_charge_e": 2.24, "mean_born_charge_e": 3.97, "shift_against_O_pm_per_MV_per_cm": 0.55}, "Hf": {"coordination": 6.6, "bond_A": 2.123, "bader_charge_e": 2.71, "mean_born_charge_e": 5.09, "shift_against_O_pm_per_MV_per_cm": 0.54}, "Ti": {"coordination": 5.3, "bond_A": 1.957, "bader_charge_e": 2.32, "mean_born_charge_e": 4.77, "shift_against_O_pm_per_MV_per_cm": 0.65}, "O": {"coordination": 3.3, "bond_A": 2.118, "bader_charge_e": -1.36, "mean_born_charge_e": -2.54}}, "largest_shear_stress_that_the_held_shape_leaves_GPa": 1.3, "vacancies'_and_guest_anions'_sites": [{"what": "anion vacancy", "bonded_sites": ["Hf", "Ti", "Y"], "nearest_dopant_A": 2.1, "nearest_vacancy_A": 2.6}, {"what": "anion vacancy", "bonded_sites": ["Hf", "Ti", "Y"], "nearest_dopant_A": 2.1, "nearest_vacancy_A": 2.6}], "effective_polar_frequency_per_cm": 331, "ions'_part_of_the_permittivity_33": {"linear": 14.2, "between fields of ±1 MV/cm": 14.2}}}}, "changes": {"from": "HfO2, stress-free", "the polar phase's mean static permittivity": {"r²SCAN+rVV10": 2.1, "r²SCAN": 2.0, "PBEsol": 2.1, "LDA": 2.2, "HSE06": 2.1, "methods_agree_on_the_sign": "yes"}, "the polar phase's e33, in C/m²": {"r²SCAN+rVV10": 0.76, "r²SCAN": 0.7, "PBEsol": 0.74, "LDA": 0.82, "HSE06": 0.72, "methods_agree_on_the_sign": "yes"}, "the polar phase's d33 with its plane clamped, in pm/V": {"r²SCAN+rVV10": 1.82, "r²SCAN": 1.66, "PBEsol": 1.84, "LDA": 2.02, "HSE06": 1.67, "methods_agree_on_the_sign": "yes"}, "the tetragonal phase's mean static permittivity": {"r²SCAN+rVV10": -50.7, "r²SCAN": -92.1, "PBEsol": -55.1, "LDA": -27.2, "HSE06": -52.6, "methods_agree_on_the_sign": "yes"}, "the monoclinic phase's mean static permittivity": {"r²SCAN+rVV10": 0.8, "r²SCAN": 1.2, "PBEsol": 0.7, "LDA": 0.4, "HSE06": 2.1, "methods_agree_on_the_sign": "yes"}}, "r²SCAN+rVV10_structure_of_the_polar_phase": {"cell_A": [[10.401, 0.0, 0.0], [0.0, 10.139, 0.0], [0.0, 0.0, 10.16]], "fractional_positions": {"Y": "0.9934 0.9991 0.9998; 0.4934 0.5004 0.4962; 0.5089 0.2560 0.2492; 0.2595 0.4992 0.7466", "Hf": "0.9824 0.9937 0.4989; 0.0138 0.7693 0.7532; 0.9936 0.7556 0.2628; 0.9756 0.4860 0.9884; 0.9852 0.4849 0.5138; 0.0208 0.2494 0.7480; 0.0167 0.2609 0.2517; 0.7635 0.9917 0.7483; 0.7641 0.9951 0.2490; 0.7570 0.7527 0.0091; 0.7342 0.7537 0.5111; 0.7672 0.4861 0.2623; 0.7298 0.2602 0.0009; 0.7314 0.2520 0.4992; 0.4878 0.9904 0.9939; 0.4856 0.9916 0.4973; 0.5198 0.7586 0.2463; 0.4844 0.4945 0.0028; 0.5132 0.2633 0.7504; 0.2687 0.9956 0.7448; 0.2651 0.9877 0.2486; 0.2459 0.7644 0.9942; 0.2304 0.7569 0.4940; 0.2623 0.4930 0.2522; 0.2354 0.2655 0.0016; 0.2383 0.2592 0.4987", "Ti": "0.7676 0.4655 0.7442; 0.5052 0.7683 0.7441", "O": "0.8664 0.8540 0.8730; 0.8822 0.8509 0.6236; 0.8605 0.8585 0.3778; 0.8811 0.8620 0.1303; 0.8208 0.5962 0.8758; 0.8230 0.5864 0.6102; 0.9153 0.6040 0.3682; 0.8849 0.6215 0.1211; 0.8713 0.3521 0.8699; 0.8806 0.3501 0.6303; 0.8717 0.3551 0.3795; 0.8759 0.3628 0.1247; 0.9334 0.0845 0.8051; 0.8152 0.0851 0.5699; 0.9343 0.0923 0.3217; 0.8144 0.1021 0.0785; 0.6186 0.8579 0.8684; 0.6323 0.9001 0.6220; 0.6155 0.8840 0.3761; 0.6364 0.8978 0.1194; 0.5862 0.6612 0.6207; 0.6703 0.6465 0.3469; 0.5951 0.6526 0.0754; 0.6207 0.4060 0.8699; 0.6418 0.3856 0.6320; 0.6321 0.3896 0.3756; 0.6349 0.4023 0.1214; 0.6836 0.1571 0.8208; 0.5623 0.1613 0.5686; 0.6817 0.1485 0.3313; 0.5639 0.1622 0.0531; 0.3667 0.8637 0.8717; 0.3875 0.8551 0.6268; 0.3619 0.8455 0.3735; 0.3895 0.8552 0.1208; 0.4373 0.6215 0.8346; 0.3215 0.6052 0.5664; 0.4267 0.5952 0.3002; 0.3135 0.5962 0.0663; 0.3764 0.3596 0.8784; 0.3797 0.3495 0.6273; 0.3589 0.3619 0.3756; 0.3705 0.3644 0.1213; 0.4381 0.0871 0.8135; 0.3143 0.0841 0.5649; 0.4282 0.0717 0.3199; 0.3145 0.0850 0.0672; 0.1304 0.8884 0.8636; 0.1293 0.8869 0.6224; 0.1098 0.8952 0.3718; 0.1337 0.8547 0.1264; 0.0969 0.6424 0.9012; 0.0783 0.6389 0.6141; 0.1624 0.6537 0.3265; 0.1115 0.3834 0.8767; 0.1295 0.3821 0.6225; 0.1137 0.3938 0.3768; 0.1211 0.4197 0.1233; 0.1862 0.1561 0.8256; 0.0695 0.1538 0.5702; 0.1847 0.1593 0.3171; 0.0737 0.1775 0.0781"}}, "notes_on_the_results": {"doubts": ["In every method the polar cell lies 25% of the way from the pure phase to the antipolar phase, so its piezoelectric constants can be far from an undistorted one's.", "In every method the tetragonal cell has distorted with the cell's own period, and only 41 to 46% of the Hf and Zr that could have eight bonds keep them. That can halve its permittivity."]}, "run_times": ["one phase's search with PET-MAD, and its r²SCAN+rVV10 relaxations in our DFT code, 6 runs (94 atoms): 1,178 to 5,619 s each on 8 vCPUs (AMD EPYC, Intel Xeon).", "r²SCAN+rVV10 relaxations and responses to fields and strains, for 3 phases, in our DFT code (94 atoms): 4,395 s on 16 vCPUs (AMD EPYC).", "the phases relaxed again in r²SCAN, in our DFT code, with steps from PET-MAD (94 atoms): 144 s on 8 vCPUs (Intel Xeon).", "r²SCAN relaxations and responses to fields and strains, for 3 phases, in our DFT code (94 atoms): 3,786 s on 16 vCPUs (Intel Xeon).", "the phases relaxed again in PBEsol, in our DFT code, with steps from PET-MAD (94 atoms): 261 s on 8 vCPUs (Intel Xeon).", "PBEsol relaxations and responses to fields and strains, for 3 phases, in our DFT code (94 atoms): 1,791 s on 16 vCPUs (Intel Xeon).", "the phases relaxed again in LDA, in our DFT code, with steps from PET-MAD (94 atoms): 139 s on 8 vCPUs (Intel Xeon).", "LDA relaxations and responses to fields and strains, for 3 phases, in our DFT code (94 atoms): 2,558 s on 16 vCPUs (Intel Xeon).", "HSE06 relaxations and responses to fields and strains, for 3 phases, in our DFT code (94 atoms): 529 s on one H100."]}